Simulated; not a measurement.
{"formula": "C2H2KN5O2", "space_group": "P2_1/c", "property": "refractive index and optical absorption", "method": {"name": "r²SCAN+rVV10 by independent particles, moved to HSE06's gap, without excitons, local fields, phonons or spin–orbit coupling", "program": "dft", "known_error": "In our tests on 54 crystals with direct gaps over 1.2 eV, it missed the refractive index measured below the gap by 3% on average, while Abbe numbers were about a quarter too high, and absorption near the edge was often only half the measured."}, "notes": ["Local fields, which are strong in a molecule or a molecular ion, would lower the index most along its bonds, and can halve the birefringence, though they hardly changed a carbonate's.", "Coordinates of k are in the reciprocal axes of the conventional cell.", "The remaining notes are on the crystal's structure and ground state.", "The gap in r²SCAN+rVV10 is typically 20 to 30% too narrow, by our tests."], "values": {"refractive_index_at_long_wavelengths": 1.68, "electronic_permittivity": 2.82, "refractive_index_at_589_nm": 1.71, "refractive_index_at_589_nm_by_polarisation": {"nearly perpendicular to the bc plane": 1.62, "along b": 1.67, "at 9° from c": 1.83}, "birefringence_at_long_wavelengths": 0.198, "birefringence_at_589_nm": 0.21, "abbe_number": 33, "onset_of_direct_absorption_at_1_per_μm_eV": 5.41, "onset_above_band_gap_eV": 0.01, "onset_of_direct_absorption_at_10_per_μm_eV": 5.41, "direct_absorption_at_589_nm_per_μm": 0, "efficiency_of_an_ideal_solar_cell_0.5_μm_thick_by_direct_absorption_percent": 0.0}, "structure": {"cell": {"a": 7.431, "b": 4.899, "c": 16.551, "beta": 108.48}, "sites": [["K", "4e", 0.2436, 0.0874, 0.2487], ["C", "4e", 0.2247, 0.0479, 0.5439], ["C", "4e", 0.394, 0.6808, 0.5777], ["O", "4e", 0.0504, 0.5291, 0.4153], ["O", "4e", 0.1578, 0.5961, 0.3084], ["N", "4e", 0.164, 0.6407, 0.3844], ["N", "4e", 0.2704, 0.0183, 0.6267], ["N", "4e", 0.2996, 0.6864, 0.9266], ["N", "4e", 0.2991, 0.6602, 0.0104], ["N", "4e", 0.3782, 0.7163, 0.1482], ["H", "4e", 0.1418, 0.2114, 0.5062], ["H", "4e", 0.4697, 0.4966, 0.5724]], "relaxed_in": "r²SCAN+rVV10", "starting_structure": "a measured one from the Crystallography Open Database"}, "ground_state": {"method": "r²SCAN+rVV10", "program": "dft", "energy_above_hull_meV_per_atom": 560, "magnetic_order": "none"}, "notes_on_the_results": {"notes": ["Every transition is moved up by 1.15 eV, which makes the least direct gap 5.41 eV, as in HSE06. That is also its band gap, to within 0.02 eV.", "The transition across r²SCAN+rVV10's least direct gap, at the zone-boundary point k = (0, 0.5, 0), is weak: its Kane energy 2|p|²/m is 0.78 eV, as a mean over polarisations. Several states lie at each end, and the Kane energy is summed over those at one end. The first transition at that point whose mean Kane energy is 1 eV or more lies 0.08 eV higher. But absorption is strong just above that gap, so the transition across the least direct gap doesn't describe the edge.", "Some polarisation reaches 1 per μm at 5.41 eV, and at 5.65 eV all of them do, a spread of 0.24 eV. The first polarisation lies at 53° from c and the last at 31° from a, 86° apart.", "Up to 12 eV, the mean ε₂, smoothed, has peaks of 4.2 at 5.5 eV, 4.9 at 6.9 eV and 3.5 at 7.3 eV.", "The onsets share the error of HSE06's gap. In our tests on crystals other than halides to which it gave 4 to 6 eV, HSE06 missed 14 measured band gaps by 0.4 eV on average, nearly always too narrow, and 28 edges of absorption by as much, either way.", "The remaining notes are on the crystal's structure and ground state.", "Its volume ends 6% smaller and its cell's a ends 7% shorter than in the measured structure from which it began."]}, "run_times": {"this_property": ["HSE06 single point with band energies (48 atoms, 12 k-points, bands at 7 k-points): 52 s on 16 vCPUs (AMD EPYC).", "r²SCAN+rVV10 single point with independent-particle optics, 2 runs (48 atoms, 36 k-points): 31 s (1 k-point for the optics, 78 empty bands) and 14 min (129 empty bands) on 16 vCPUs (AMD EPYC).", "Together these used 4.0 vCPU-hours."]}}